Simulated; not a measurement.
{"formula": "YCrO4", "space_group": "I4_1/a", "property": "magnetic ground state among collinear orders", "method": {"name": "r²SCAN+U (U = 1 eV on Cr)", "program": "dft", "known_error": "On oxides and halides with a U in our tests, it told rightly whether a magnet has a net moment or is an antiferromagnet in 158 of 184, missed measured ordered moments by 0.3 μB on average, and gave an order to 10 of 11 that really have none. Its competing phases and elements may have used one too. Put on one zero, their energies agreed within 0.13 meV per atom in nine of ten, but about one magnetic run in fifty ended in another state."}, "notes": ["The moments are spins alone, and a site's is that within a sphere whose radius is about 0.4 of its atom's shortest bond.", "A real form can lie above another if it is made at high pressure or temperature. DFT can also misrank two forms, as r²SCAN puts rutile above anatase, and hcp Co above bcc."], "caution": "Some of these results are doubtful; see the notes after them.", "values": {"magnetic_order": "antiferromagnetic", "kind_of_order_is_decided_in_this_method": false, "net_moment_μB_per_formula_unit": 0.0, "site_moments_μB": {"Cr": [0.8, -0.8]}, "list_of_orders": [{"order": "the ground state's order (spins opposed in all of the Cr–Cr pairs at 3.76 Å and none at 5.00 Å)", "energy_meV_per_magnetic_atom": -0.3}, {"order": "parallel spins", "energy_meV_per_magnetic_atom": 0}, {"order": "spins opposed in half of the Cr–Cr pairs at 3.76 Å and none at 5.00 Å", "energy_meV_per_magnetic_atom": 0.3}, {"order": "spins opposed in 3/4 of the Cr–Cr pairs at 3.76 Å and half at 5.00 Å", "energy_meV_per_magnetic_atom": 0.4}]}, "structure": {"origin_choice": 2, "cell": {"a": 5.002, "c": 11.254}, "sites": [["Y", "4a", 0, 0.25, 0.125], ["Cr", "4b", 0, 0.25, 0.625], ["O", "16f", 0.1428, 0.0069, 0.2976]], "relaxed_in": "r²SCAN+U (U = 1 eV on Cr)", "starting_structure": "a calculated one from the Materials Project"}, "measured": ["The measured magnetic order is antiferromagnetic, at low temperature (quoted by Climent Pascual et al., Physical Review B, 2010).", "A real order can be non-collinear, or repeat over a longer distance than any of the few arrangements that are calculated."], "ground_state": {"method": "r²SCAN+U", "program": "dft", "energy_above_hull_meV_per_atom": 10}, "notes_on_the_results": {"notes": ["By their coarse meshes of k-points, the list's energies can be several meV off.", "The crystal lies 10 meV per atom above another structure of this formula, a measured one (COD 1008143) in space group I4_1/amd.", "The magnetic order is undecided, since the lowest states are too close to rank with confidence. One of them has a net moment of 1.0 μB per formula unit, and the values are for another. Spins are opposed in all of the Cr–Cr pairs at 3.76 Å and in none at 5.00 Å. The spins form alternating (001) layers, 2.8 Å apart.", "This is the lowest state found from 12 collinear starts. The list's distances and energies, per Cr, are from rougher runs with fewer k-points, on the structure relaxed from parallel spins. With the full k-points, and relaxed only where that promised a gain, this state lies 0.3 meV per Cr below parallel spins. Relaxing this order promised next to no gain, so its structure is the one to which the parallel start relaxed. The gap depends on the order: in r²SCAN+U and on the same k-points, another state, with a net moment of 1.0 μB per formula unit, has a gap that is 0.28 eV narrower. In the rougher runs, an opposed order at +0.4 meV per Cr has a gap in r²SCAN+U that is 0.41 eV wider than parallel spins'. The list leaves out further states, from +0.7 up.", "The electrons with a U may settle in several states, and this is the lowest that a search found in this cell.", "In our tests on oxides of tetravalent or pentavalent Cr, so narrow a gap in r²SCAN with a U was typically a quarter of HSE06's. So it may be several times too narrow, though the only one that we could set against measurement was too wide."]}}